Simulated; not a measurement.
{"formula": "TiNb2Si2", "space_group": "P4/mbm", "property": "electric field gradients and quadrupole couplings", "method": {"name": "r²SCAN", "program": "dft", "known_error": "In our tests on 74 crystals, 83 quadrupole couplings of various elements lay typically 10% from the measured ones, and within 25% four times in five, though small ones can be far off."}, "notes": ["The gradients are for atoms at rest. Vzz is the tensor's principal value of largest size. A coupling is the size of eQVzz/h, for the isotope's tabulated quadrupole moment Q (Stone, IAEA, INDC(NDS)-0833, 2021)."], "caution": "Some of these results are doubtful; see the notes after them.", "structure": {"cell": {"a": 6.664, "c": 3.497}, "sites": [["Ti", "2a", 0, 0, 0], ["Nb", "4h", 0.1723, 0.6723, 0.5], ["Si", "4g", 0.3729, 0.8729, 0]], "relaxed_in": "r²SCAN", "starting_structure": "a calculated one from the Open Quantum Materials Database"}, "values": {"sites": {"Ti": {"Vzz_1e21_V_per_m2": -0.86, "asymmetry": 0.0, "isotope": "49Ti", "quadrupole_coupling_size_MHz": 5.13, "highest_NQR_line_MHz": 1.1}, "Nb": {"Vzz_1e21_V_per_m2": -1.58, "asymmetry": 0.42, "Vzz_axis": "at right angles to c", "isotope": "93Nb", "quadrupole_coupling_size_MHz": 12.2, "highest_NQR_line_MHz": 2.01}, "Si": {"Vzz_1e21_V_per_m2": 1.25, "asymmetry": 0.44}}}, "ground_state": {"method": "r²SCAN", "program": "dft", "energy_above_hull_meV_per_atom": 0, "magnetic_order": "none"}, "notes_on_the_results": {"notes": ["By Löwdin's projections, Nb's d orbitals hold 4.58 electrons, and dxy + dx²−y² − (dxz + dyz)/2 − dz² is −0.04, with z along the axis of Vzz. These counts move charge from anions to cations, so they compare only between sites with like neighbours, and to about 0.03 electron. A positive imbalance makes Vzz more positive, but uneven p orbitals, which aren't counted, often outweigh it.", "At Ti and Si, a coarser mesh of k-points may change the gradient by up to a quarter, or by 0.04 × 10²¹ V/m² where it is small."]}, "run_times": {"this_property": ["r²SCAN single point with electric field gradients (10 atoms, 2,548 k-points): 12 s on 16 vCPUs (AMD EPYC).", "r²SCAN single point with electric field gradients (10 atoms, 1,176 k-points): 21 s on 4 vCPUs (AMD EPYC).", "r²SCAN single point (10 atoms, 576 k-points): 18 s on 4 vCPUs (AMD EPYC).", "Together these used 5.8 vCPU-minutes."]}}